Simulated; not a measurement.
{"formula": "SrMgSbF", "space_group": "P4/nmm", "property": "point defect", "of": {"defect": "interstitial H"}, "method": {"name": "HSE06 supercell at one k-point, with the atoms held where r²SCAN left them after a search in PBEsol, and corrected for its size", "program": "VASP 6.6.1, with our DFT code for the band gap and the permittivities, and pydefect 0.10.1 for the correction", "known_error": "Hydrogen's levels were 0.09 eV from measured ones on average in eight semiconductors."}, "notes": ["Charges from +1 to −1 were calculated, in a supercell of 48 atoms whose images lie 10.0 Å apart. There, at one mean-value k-point, away from Γ, VASP relaxed eleven defect structures with PBEsol, and then, with r²SCAN, the best at each charge that the defect held. A relaxation stops, often at its first step in the second functional, once it is predicted to gain under 4 meV more in the first or 8 meV in the second, and that gain is counted. One that runs out of steps may have up to 50 meV left. The size correction (after Kumagai and Oba) uses a static permittivity of 14.8 to 15.7 by axis.", "Only its likeliest places were calculated, so a lower one may have been missed. Only the nearest neighbours are listed, so longer bonds may be left out.", "The remaining notes are on the crystal's structure and ground state.", "The gap in r²SCAN is typically 20 to 30% too narrow, by our tests.", "With spin–orbit coupling a gap in r²SCAN is usually too narrow, so it needn't be nearer the real one than the gap without."], "structure": {"origin_choice": 2, "cell": {"a": 4.467, "c": 9.442}, "sites": [["Sr", "2c", 0.25, 0.25, 0.3725], ["Mg", "2a", 0.75, 0.25, 0], ["Sb", "2c", 0.25, 0.25, 0.8121], ["F", "2b", 0.75, 0.25, 0.5]], "relaxed_in": "r²SCAN", "starting_structure": "a calculated one from the Alexandria database"}, "values": {"host_band_gap_eV": 1.69, "stable_charges": [1, -1], "transition_levels": [{"charges": "+1/-1", "above_valence_band_eV": 0.64, "below_conduction_band_eV": 1.04}]}, "ground_state": {"method": "r²SCAN", "program": "our DFT code", "energy_above_hull_meV_per_atom": 24, "magnetic_order": "none"}, "notes_on_the_results": {"notes": ["VASP then ran HSE06 on four of the defect's structures and on the perfect cell, with the atoms held. Those are the states that were stable in r²SCAN or might become so, and the hybrid hasn't tested any other charge. The valence-band top is the perfect cell's highest level, moved by r²SCAN's step from its k-point to the true top, and the gap of 1.7 eV is HSE06's by our DFT code. These values leave out spin–orbit coupling, which narrows the ground state's gap by 0.17 eV.", "As the Fermi level rises through the gap, the defect's charge goes from +1 to −1. (+1/−1) lies 0.64 eV above the valence-band top and 1.04 eV below the conduction-band bottom. It takes more than one electron at once (negative U), and there the charge 0 lies 0.41 eV higher.", "Counting from the valence-band top, the study from r²SCAN's energies, in the same gap, has (+1/−1) at 0.61 eV.", "At a charge of +1, it has 1 Sb at 1.81 Å and 1 Mg at 2.06 Å. At a charge of −1, it has 4 Mg at 2.27 to 2.32 Å and 1 Sr at 2.37 Å."]}, "run_times": {"this_property": ["Our DFT code, HSE06 single point with band energies (8 atoms, 75 k-points, bands at 3 k-points): 37 s on 16 vCPUs (AMD EPYC).", "Our DFT code, r²SCAN single point with band energies (8 atoms, 147 k-points, bands at 4 k-points): 7 s on 4 vCPUs (AMD EPYC).", "Our DFT code, r²SCAN DFPT Γ-point phonons, permittivity and Born charges with their ground state (8 atoms, 72 k-points, 200-point k-mesh for the density and further k-points of its own for the field's response): 53 s on 16 vCPUs (AMD EPYC).", "pydefect, finite-size charge corrections, 16 runs: 2 to 4 s each on 4 vCPUs, summing to 40 s.", "Its runs, timed or not, include those on the perfect crystal, and the semilocal search for the defect's structures."]}}